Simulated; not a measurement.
{"formula": "Ba2La4CuPtO10", "space_group": "Cmmm", "property": "electric field gradients and quadrupole couplings", "method": {"name": "r²SCAN+U (U = 3 eV on Cu)", "program": "dft", "known_error": "In our tests on 74 crystals, none a known magnet or with a U, 83 quadrupole couplings lay typically 10% from the measured ones, but small ones can be far off, and in four salts with nearly degenerate d orbitals Fe's Mössbauer splittings were mostly 1.6 to 3 times too large."}, "notes": ["The gradients are for atoms at rest. Vzz is the tensor's principal value of largest size. A coupling is the size of eQVzz/h, for the isotope's tabulated quadrupole moment Q (Stone, IAEA, INDC(NDS)-0833, 2021). A site's number counts its element's sites in the structure's order.", "Spin–orbit coupling is left out, which can move the gradients at and beside Pt. In our tests it moved some heavy elements' by next to nothing, and Bi's in Bi₂Se₃ by over half.", "The gradients are those of the magnetic state, whose order, uneven filling of the orbitals or slight distortion can give a site a gradient or an asymmetry that the structure's symmetry forbids. Where it makes a site's atoms differ, the largest is given. An NQR line leaves out the hyperfine field of that order, which would split it.", "The remaining notes are on the crystal's structure and ground state.", "In our tests on ten oxides and oxychlorides of divalent Cu, the gap in r²SCAN with a U missed measured ones by 0.4 eV on average, and was from 1.0 too narrow to 0.4 too wide.", "With spin–orbit coupling a gap in r²SCAN+U is usually too narrow, so it needn't be nearer the real one than the gap without.", "r²SCAN+U can choose the wrong magnetic order, or give one to a crystal that really has none.", "Where Cu is beyond divalent, the gap and the moments can be false: r²SCAN with a U gave both to LaCuO₃, whose films are paramagnetic metals (Wang et al., arXiv:2504.07369, 2025)."], "caution": "Some of these results are doubtful; see the notes after them.", "values": {"sites": {"Ba": {"Vzz_1e21_V_per_m2": -5.47, "asymmetry": 0.61, "isotope": "137Ba", "quadrupole_coupling_size_MHz": 31.2, "highest_NQR_line_MHz": 16.6}, "La1": {"Vzz_1e21_V_per_m2": 6.91, "asymmetry": 0.15, "isotope": "139La", "quadrupole_coupling_size_MHz": 34.4, "highest_NQR_line_MHz": 7.35}, "La2": {"Vzz_1e21_V_per_m2": 9.55, "asymmetry": 0.54, "isotope": "139La", "quadrupole_coupling_size_MHz": 47.6, "highest_NQR_line_MHz": 9.89}, "Cu": {"Vzz_1e21_V_per_m2": -1.81, "asymmetry": 0.62, "Vzz_axis": "along a", "isotope": "63Cu", "quadrupole_coupling_size_MHz": 9.6, "highest_NQR_line_MHz": 5.1}, "Pt": {"Vzz_1e21_V_per_m2": null}, "O1": {"Vzz_1e21_V_per_m2": 0.54, "asymmetry": 0.89, "isotope": "17O", "quadrupole_coupling_size_MHz": 0.334, "highest_NQR_line_MHz": 0.09}, "O2": {"Vzz_1e21_V_per_m2": 3.99, "asymmetry": 0.45, "isotope": "17O", "quadrupole_coupling_size_MHz": 2.47, "highest_NQR_line_MHz": 0.714}, "O3": {"Vzz_1e21_V_per_m2": 7.65, "asymmetry": 0.03, "isotope": "17O", "quadrupole_coupling_size_MHz": 4.74, "highest_NQR_line_MHz": 1.42}}}, "structure": {"cell": {"a": 9.687, "b": 9.766, "c": 5.905}, "sites": [["Ba", "4e", 0.25, 0.25, 0], ["La", "4h", 0.1724, 0, 0.5], ["La", "4j", 0, 0.3229, 0.5], ["Cu", "2a", 0, 0, 0], ["Pt", "2b", 0.5, 0, 0], ["O", "4f", 0.25, 0.25, 0.5], ["O", "8n", 0, 0.1376, 0.2395], ["O", "8o", 0.3557, 0, 0.2437]], "relaxed_in": "r²SCAN+U (U = 3 eV on Cu)", "starting_structure": "a calculated one from the Materials Project"}, "ground_state": {"method": "r²SCAN+U", "program": "dft", "energy_above_hull_meV_per_atom": 0, "magnetic_order": "ferromagnetic", "kind_of_order_is_decided_in_this_method": false}, "notes_on_the_results": {"notes": ["In 10²¹ V/m², Vzz comes out as +19.9 (asymmetry 0.15) at Pt. That isn't given as a value, since it's what is left of large parts that cancel, on which our codes have disagreed.", "By Löwdin's projections, Cu's d orbitals hold 9.32 electrons, and dxy + dx²−y² − (dxz + dyz)/2 − dz² is −0.51, with z along the axis of Vzz. These counts move charge from anions to cations, so they compare only between sites with like neighbours, and to about 0.03 electron. A positive imbalance makes Vzz more positive, but uneven p orbitals, which aren't counted, often outweigh it.", "Where the asymmetry is near 1, Vzz's sign and axis say little.", "The remaining notes are on the crystal's structure and ground state.", "The magnetic order is undecided, since the lowest states are too close to rank with confidence.", "The electrons with a U may settle in several states, and this is the lowest that a search found in this cell."]}, "run_times": {"this_property": ["r²SCAN+U single point with electric field gradients (18 atoms, 128 k-points, spin-polarised): 21 s on 16 vCPUs (AMD EPYC).", "r²SCAN+U single point (18 atoms, 128 k-points, spin-polarised): 36 s on 16 vCPUs (AMD EPYC).", "Together these used 15 vCPU-minutes."]}}